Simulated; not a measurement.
{"material": "amorphous La₀.₆Ba₀.₄O₁.₃ on Ge", "family": "amorphous insulators on silicon, germanium and other cubic channels", "design": {"channel": "Ge", "host": "La", "guest": "Ba", "share": 0.4, "nitrogen": 0}, "what": "one periodic stack of amorphous La₀.₆Ba₀.₄O₁.₃ and Ge(001), with two interfaces", "formula": "Ba19La28Ge88O77", "method": "A stack is periodic, with two abrupt interfaces on Ge(001), and has no native oxide, interlayer, hydrogen or fixed charge. The insulator has just enough extra anions to take the electrons of the faces' cut bonds. The insulator was melted and quenched between the faces by the learned potential PET-MAD, with every mass set to 25 u, under restraints that keep the channel whole, its back bonds free of anions, the anions apart and the film unpolarised. Then r²SCAN relaxed it for up to about eight steps at one k-point, with the channel's inner planes held, and lined up the two sides by the potentials at their atoms. The insulator's edges are medians over 6 cells of the glass alone, which PET-MAD quenched and r²SCAN relaxed. They are from PBE0 with 1/ε∞ of exact exchange, in one snapshot of PET-MAD's zero-point and 300 K vibrations. The channel's edges are HSE06's at r²SCAN's lattice, with the valence edge raised as spin–orbit coupling raises r²SCAN's. The code is our DFT code, but for the channel's lattice and spin–orbit shift and the glass's ε∞, which are VASP's.", "check_against_measurements": {"summary": "This method failed its check, against internal photoemission from one group on 12 channels and photoemission from seven groups on silicon. Between channels, a change in the insulator's conduction edge over the channel's valence edge was 0.68 eV off (root mean square), where 0.5 was allowed and predicting no change gives 0.70. A change of insulator was 0.69 eV off for electrons, against 0.64, and 0.87 for holes, against 0.92. Without silica, both were about twice as far off as predicting no change. Against internal photoemission, the conduction edges of insulators other than silica lay 0.5 eV too low on silicon, on average, and 0.5 eV too high on germanium. Barriers for holes were 0.7 eV too high on average, and Al₂O₃'s and HfO₂'s on silicon 0.9 to 2.3 eV too high. Nine of the alloy channels weren't compared, SiGe among them. The channel's gap, which the barrier for electrons subtracts, is unchecked, as are the density, the permittivity and the bonds.", "properties": {}}, "caveats": ["The potential feels no long-range field, and it sets where the ions near the interface end up, and so the interface's dipole. Melting eight pairs again in r²SCAN moved their mean barriers by up to 0.7 eV, and the standard errors leave that out.", "A stack has a gap if r²SCAN gives it over 0.3 eV at its one k-point. The others are averaged in, and the mean is unsound if they are the majority.", "By our own rule, a cell is partly crystallised if its cations' strongest Bragg peak is over half a perfect crystal's. Glassy ones have 0.15 to 0.4 of it, and some lie between.", "The hybrid's gaps of these glasses can miss those of real films by about 2 eV either way. Silica's is 9.9 eV against a measured 8.9 (Afanas'ev and Stesmans, 2000)."], "against_photoemission": "This very pair wasn't compared. In the check's Hf₂La₂O₇ on Ge, the insulator's conduction edge over the channel's valence edge is 0.71 eV above one group's measured value, and the barrier for holes is 0.65 eV below what follows from that group's gap of the insulator. This design may miss by another amount.", "this_stack": {"electron_barrier_ev": 2.574, "hole_barrier_ev": 1.319, "r2scan_gap_at_one_k_point_ev": 0.241}, "mean_of_all_stacks": {"electron_barrier_ev": 2.365, "hole_barrier_ev": 1.526, "percent_with_a_gap": 50.0}, "partly_crystallised": false, "strongest_bragg_peak_of_the_cations": 0.234, "mean_atom_of_the_channel_faces": {"bonds_to_insulator_anions": 1.938, "bonds_to_insulator_cations": 0.0, "bonds_along_the_face": 0.0, "share_with_under_four_bonds": 0.062}, "largest_force_left_ev_angstrom": 0.337, "quench_ps": 13.8, "structure_from_learned_potential": {"lattice_angstrom": [[11.361, 0.0, 0.0], [0.0, 11.361, 0.0], [0.0, 0.0, 36.375]], "sites_fractional": [["Ge", 0.9714, 0.977, 0.3944], ["Ge", 0.2628, 0.2799, 0.3912], ["Ge", 0.0116, 0.5208, 0.3933], ["Ge", 0.2472, 0.725, 0.392], ["Ge", 0.5245, 0.0103, 0.3886], ["Ge", 0.7266, 0.2304, 0.3893], ["Ge", 0.4853, 0.4841, 0.3888], ["Ge", 0.7499, 0.7543, 0.3938], ["Ge", 0.1179, 0.3797, 0.3521], ["Ge", 0.3747, 0.128, 0.3544], ["Ge", 0.1264, 0.8739, 0.3568], ["Ge", 0.3779, 0.6238, 0.3491], ["Ge", 0.621, 0.3697, 0.3501], ["Ge", 0.8737, 0.1214, 0.3527], ["Ge", 0.6335, 0.8716, 0.3494], ["Ge", 0.8702, 0.6297, 0.3534], ["Ge", 0.9989, 0.248, 0.3138], ["Ge", 0.2485, 0.0005, 0.3155], ["Ge", 0.0023, 0.7512, 0.3144], ["Ge", 0.248, 0.4986, 0.3122], ["Ge", 0.4957, 0.2472, 0.3121], ["Ge", 0.7521, 0.0021, 0.3116], ["Ge", 0.5018, 0.7515, 0.3119], ["Ge", 0.7501, 0.4993, 0.3139], ["Ge", 0.125, 0.125, 0.2733], ["Ge", 0.375, 0.375, 0.2733], ["Ge", 0.125, 0.625, 0.2733], ["Ge", 0.375, 0.875, 0.2733], ["Ge", 0.625, 0.125, 0.2733], ["Ge", 0.875, 0.375, 0.2733], ["Ge", 0.625, 0.625, 0.2733], ["Ge", 0.875, 0.875, 0.2733], ["Ge", 0.0, 0.0, 0.2342], ["Ge", 0.25, 0.25, 0.2342], ["Ge", 0.0, 0.5, 0.2342], ["Ge", 0.25, 0.75, 0.2342], ["Ge", 0.5, 0.0, 0.2342], ["Ge", 0.75, 0.25, 0.2342], ["Ge", 0.5, 0.5, 0.2342], ["Ge", 0.75, 0.75, 0.2342], ["Ge", 0.125, 0.375, 0.1952], ["Ge", 0.375, 0.125, 0.1952], ["Ge", 0.125, 0.875, 0.1952], ["Ge", 0.375, 0.625, 0.1952], ["Ge", 0.625, 0.375, 0.1952], ["Ge", 0.875, 0.125, 0.1952], ["Ge", 0.625, 0.875, 0.1952], ["Ge", 0.875, 0.625, 0.1952], ["Ge", 0.0, 0.25, 0.1562], ["Ge", 0.25, 0.0, 0.1562], ["Ge", 0.0, 0.75, 0.1562], ["Ge", 0.25, 0.5, 0.1562], ["Ge", 0.5, 0.25, 0.1562], ["Ge", 0.75, 0.0, 0.1562], ["Ge", 0.5, 0.75, 0.1562], ["Ge", 0.75, 0.5, 0.1562], ["Ge", 0.125, 0.125, 0.1171], ["Ge", 0.375, 0.375, 0.1171], ["Ge", 0.125, 0.625, 0.1171], ["Ge", 0.375, 0.875, 0.1171], ["Ge", 0.625, 0.125, 0.1171], ["Ge", 0.875, 0.375, 0.1171], ["Ge", 0.625, 0.625, 0.1171], ["Ge", 0.875, 0.875, 0.1171], ["Ge", 0.0018, 0.9982, 0.0766], ["Ge", 0.2518, 0.2484, 0.0761], ["Ge", 0.0008, 0.4994, 0.0771], ["Ge", 0.2562, 0.7454, 0.0765], ["Ge", 0.4992, 0.9997, 0.0784], ["Ge", 0.7522, 0.2487, 0.0784], ["Ge", 0.5017, 0.5001, 0.0751], ["Ge", 0.7503, 0.7494, 0.0757], ["Ge", 0.1266, 0.3756, 0.0375], ["Ge", 0.3805, 0.1221, 0.0374], ["Ge", 0.137, 0.8782, 0.0381], ["Ge", 0.3768, 0.621, 0.0332], ["Ge", 0.6327, 0.3718, 0.0379], ["Ge", 0.8722, 0.1232, 0.0387], ["Ge", 0.6173, 0.8762, 0.0379], ["Ge", 0.878, 0.6219, 0.0355], ["Ge", 0.9869, 0.2598, 0.0009], ["Ge", 0.2762, 0.9837, 0.9962], ["Ge", 0.0326, 0.7352, 0.0005], ["Ge", 0.232, 0.5082, 0.9944], ["Ge", 0.5207, 0.2343, 0.9997], ["Ge", 0.7241, 0.0219, 0.0003], ["Ge", 0.4831, 0.7708, 0.9948], ["Ge", 0.7719, 0.4711, 0.9955], ["O", 0.1919, 0.7317, 0.6942], ["O", 0.6247, 0.129, 0.9784], ["O", 0.8647, 0.8626, 0.4069], ["O", 0.9931, 0.478, 0.4391], ["La", 0.5813, 0.4615, 0.6775], ["O", 0.4573, 0.3076, 0.9629], ["La", 0.8211, 0.2226, 0.5531], ["Ba", 0.4872, 0.3895, 0.5806], ["O", 0.4232, 0.1437, 0.9002], ["O", 0.1387, 0.1028, 0.7015], ["O", 0.8577, 0.0524, 0.8925], ["O", 0.742, 0.7114, 0.4819], ["O", 0.801, 0.9965, 0.526], ["O", 0.8422, 0.9333, 0.7237], ["La", 0.5529, 0.3973, 0.909], ["O", 0.9028, 0.7644, 0.811], ["La", 0.3948, 0.2092, 0.836], ["La", 0.8463, 0.547, 0.6187], ["O", 0.2978, 0.0519, 0.5201], ["O", 0.7776, 0.9557, 0.9599], ["O", 0.3183, 0.721, 0.4345], ["O", 0.9061, 0.3573, 0.595], ["O", 0.5738, 0.9628, 0.6695], ["Ba", 0.9142, 0.3161, 0.9089], ["La", 0.0029, 0.9983, 0.9313], ["O", 0.0983, 0.4082, 0.6976], ["O", 0.6282, 0.7687, 0.8215], ["La", 0.5, 0.923, 0.8147], ["Ba", 0.2644, 0.3401, 0.745], ["La", 0.778, 0.7408, 0.9523], ["O", 0.2073, 0.2435, 0.435], ["O", 0.6162, 0.1991, 0.567], ["O", 0.5005, 0.3191, 0.795], ["La", 0.103, 0.3877, 0.5761], ["O", 0.8267, 0.0893, 0.6104], ["O", 0.7967, 0.4388, 0.6745], ["La", 0.1337, 0.0694, 0.558], ["O", 0.017, 0.4982, 0.8763], ["O", 0.7691, 0.2966, 0.4297], ["Ba", 0.088, 0.7028, 0.7747], ["La", 0.8369, 0.892, 0.5828], ["O", 0.2249, 0.041, 0.9542], ["O", 0.2739, 0.426, 0.6096], ["O", 0.5334, 0.2635, 0.6481], ["O", 0.488, 0.97, 0.7562], ["O", 0.1183, 0.9232, 0.8866], ["O", 0.1383, 0.6136, 0.402], ["O", 0.6903, 0.2745, 0.8866], ["Ba", 0.4342, 0.5194, 0.8171], ["O", 0.214, 0.4973, 0.7941], ["O", 0.7933, 0.3726, 0.5073], ["O", 0.9855, 0.7927, 0.9575], ["O", 0.4699, 0.9514, 0.4298], ["La", 0.124, 0.0404, 0.83], ["O", 0.376, 0.377, 0.8736], ["Ba", 0.9626, 0.2168, 0.6541], ["O", 0.5364, 0.9206, 0.889], ["La", 0.9162, 0.4328, 0.7269], ["La", 0.8177, 0.9162, 0.8411], ["O", 0.7297, 0.5199, 0.9515], ["O", 0.4904, 0.2047, 0.4808], ["La", 0.6444, 0.0788, 0.9046], ["La", 0.5579, 0.7207, 0.8854], ["O", 0.0534, 0.5732, 0.6175], ["O", 0.5426, 0.5326, 0.4307], ["O", 0.6478, 0.054, 0.8329], ["La", 0.6078, 0.3709, 0.4764], ["O", 0.6046, 0.5592, 0.6201], ["La", 0.3421, 0.1004, 0.4643], ["O", 0.6252, 0.8995, 0.59], ["O", 0.0369, 0.2016, 0.959], ["O", 0.9946, 0.029, 0.4388], ["O", 0.6279, 0.1171, 0.4047], ["O", 0.1349, 0.9313, 0.773], ["O", 0.564, 0.7302, 0.9557], ["O", 0.7776, 0.7615, 0.8938], ["O", 0.9986, 0.7504, 0.498], ["O", 0.8062, 0.7595, 0.6359], ["O", 0.609, 0.6525, 0.6992], ["Ba", 0.2282, 0.5182, 0.4646], ["O", 0.1339, 0.6293, 0.982], ["Ba", 0.6172, 0.6729, 0.546], ["La", 0.5279, 0.7447, 0.4515], ["O", 0.9164, 0.4112, 0.798], ["Ba", 0.652, 0.0691, 0.7234], ["Ba", 0.5528, 0.0135, 0.5278], ["O", 0.148, 0.1977, 0.6052], ["La", 0.6091, 0.7734, 0.649], ["O", 0.927, 0.6395, 0.7293], ["Ba", 0.7422, 0.7476, 0.7515], ["Ba", 0.7425, 0.2472, 0.8109], ["La", 0.3329, 0.9394, 0.9009], ["Ba", 0.2861, 0.9337, 0.7207], ["O", 0.3724, 0.4437, 0.6909], ["O", 0.8832, 0.3657, 0.9815], ["O", 0.851, 0.6486, 0.5601], ["La", 0.9818, 0.0654, 0.7457], ["O", 0.2492, 0.4572, 0.9495], ["O", 0.3572, 0.7355, 0.8787], ["La", 0.2636, 0.2554, 0.9254], ["O", 0.327, 0.0072, 0.8403], ["La", 0.2097, 0.551, 0.665], ["La", 0.8691, 0.8748, 0.4781], ["La", 0.8936, 0.568, 0.5015], ["Ba", 0.9783, 0.7988, 0.6804], ["Ba", 0.1087, 0.7087, 0.5591], ["O", 0.3676, 0.3904, 0.4067], ["O", 0.1265, 0.2217, 0.8801], ["Ba", 0.3017, 0.2464, 0.654], ["O", 0.0404, 0.9048, 0.581], ["O", 0.0217, 0.2119, 0.5314], ["La", 0.0962, 0.379, 0.8296], ["O", 0.5242, 0.4877, 0.5184], ["O", 0.2109, 0.2154, 0.8035], ["O", 0.8588, 0.2223, 0.7288], ["O", 0.0955, 0.5053, 0.522], ["O", 0.4986, 0.8053, 0.5049], ["Ba", 0.973, 0.2542, 0.4614], ["La", 0.6257, 0.0994, 0.6234], ["Ba", 0.8282, 0.5839, 0.8442], ["O", 0.9214, 0.0704, 0.8089], ["O", 0.3762, 0.8744, 0.9759], ["O", 0.6026, 0.5301, 0.8659], ["Ba", 0.1608, 0.6411, 0.9066]]}, "structure_after_r2scan": {"lattice_angstrom": [[11.361, 0.0, 0.0], [0.0, 11.361, 0.0], [0.0, 0.0, 36.375]], "sites_fractional": [["Ge", 0.9676, 0.9733, 0.3969], ["Ge", 0.2614, 0.2716, 0.3913], ["Ge", 0.0109, 0.52, 0.3921], ["Ge", 0.2432, 0.7274, 0.3902], ["Ge", 0.5276, 0.0058, 0.3902], ["Ge", 0.7281, 0.2298, 0.3901], ["Ge", 0.4809, 0.4778, 0.3906], ["Ge", 0.7505, 0.748, 0.397], ["Ge", 0.1199, 0.3766, 0.3515], ["Ge", 0.3764, 0.1229, 0.3539], ["Ge", 0.1224, 0.8757, 0.3557], ["Ge", 0.3787, 0.6212, 0.3494], ["Ge", 0.6214, 0.3704, 0.3505], ["Ge", 0.8742, 0.1193, 0.3529], ["Ge", 0.6357, 0.866, 0.3498], ["Ge", 0.8681, 0.6299, 0.3521], ["Ge", 0.9983, 0.2468, 0.3136], ["Ge", 0.248, 0.9996, 0.3148], ["Ge", 0.0009, 0.7496, 0.3142], ["Ge", 0.2481, 0.4979, 0.3125], ["Ge", 0.4965, 0.2465, 0.3127], ["Ge", 0.7501, 0.9999, 0.3124], ["Ge", 0.5014, 0.7509, 0.3121], ["Ge", 0.7495, 0.4988, 0.3134], ["Ge", 0.125, 0.125, 0.2733], ["Ge", 0.375, 0.375, 0.2733], ["Ge", 0.125, 0.625, 0.2733], ["Ge", 0.375, 0.875, 0.2733], ["Ge", 0.625, 0.125, 0.2733], ["Ge", 0.875, 0.375, 0.2733], ["Ge", 0.625, 0.625, 0.2733], ["Ge", 0.875, 0.875, 0.2733], ["Ge", 0.0, 0.0, 0.2342], ["Ge", 0.25, 0.25, 0.2342], ["Ge", 0.0, 0.5, 0.2342], ["Ge", 0.25, 0.75, 0.2342], ["Ge", 0.5, 0.0, 0.2342], ["Ge", 0.75, 0.25, 0.2342], ["Ge", 0.5, 0.5, 0.2342], ["Ge", 0.75, 0.75, 0.2342], ["Ge", 0.125, 0.375, 0.1952], ["Ge", 0.375, 0.125, 0.1952], ["Ge", 0.125, 0.875, 0.1952], ["Ge", 0.375, 0.625, 0.1952], ["Ge", 0.625, 0.375, 0.1952], ["Ge", 0.875, 0.125, 0.1952], ["Ge", 0.625, 0.875, 0.1952], ["Ge", 0.875, 0.625, 0.1952], ["Ge", 0.0, 0.25, 0.1562], ["Ge", 0.25, 0.0, 0.1562], ["Ge", 0.0, 0.75, 0.1562], ["Ge", 0.25, 0.5, 0.1562], ["Ge", 0.5, 0.25, 0.1562], ["Ge", 0.75, 0.0, 0.1562], ["Ge", 0.5, 0.75, 0.1562], ["Ge", 0.75, 0.5, 0.1562], ["Ge", 0.125, 0.125, 0.1171], ["Ge", 0.375, 0.375, 0.1171], ["Ge", 0.125, 0.625, 0.1171], ["Ge", 0.375, 0.875, 0.1171], ["Ge", 0.625, 0.125, 0.1171], ["Ge", 0.875, 0.375, 0.1171], ["Ge", 0.625, 0.625, 0.1171], ["Ge", 0.875, 0.875, 0.1171], ["Ge", 0.0008, 0.9987, 0.0777], ["Ge", 0.2517, 0.2491, 0.0777], ["Ge", 0.0003, 0.5016, 0.0784], ["Ge", 0.2554, 0.7459, 0.077], ["Ge", 0.4987, 0.0001, 0.0795], ["Ge", 0.7505, 0.2506, 0.0791], ["Ge", 0.5002, 0.5012, 0.0763], ["Ge", 0.7497, 0.7515, 0.0769], ["Ge", 0.1275, 0.3774, 0.0401], ["Ge", 0.3797, 0.1238, 0.0393], ["Ge", 0.1364, 0.8809, 0.0392], ["Ge", 0.3758, 0.621, 0.0339], ["Ge", 0.6307, 0.3758, 0.0391], ["Ge", 0.8703, 0.1227, 0.0402], ["Ge", 0.6193, 0.8795, 0.0395], ["Ge", 0.8794, 0.628, 0.0379], ["Ge", 0.9881, 0.2608, 0.0054], ["Ge", 0.2778, 0.9852, 0.998], ["Ge", 0.0315, 0.7402, 0.002], ["Ge", 0.2268, 0.5097, 0.996], ["Ge", 0.5175, 0.2373, 0.0023], ["Ge", 0.7213, 0.026, 0.0009], ["Ge", 0.486, 0.772, 0.9979], ["Ge", 0.7754, 0.4788, 0.9996], ["O", 0.176, 0.7071, 0.6983], ["O", 0.621, 0.1338, 0.9811], ["O", 0.8618, 0.8603, 0.4088], ["O", 0.9879, 0.4765, 0.4371], ["La", 0.555, 0.4377, 0.6772], ["O", 0.4443, 0.311, 0.9678], ["La", 0.8015, 0.2001, 0.5544], ["Ba", 0.4589, 0.3696, 0.5815], ["O", 0.4438, 0.1634, 0.8999], ["O", 0.1228, 0.0622, 0.6978], ["O", 0.8537, 0.0206, 0.889], ["O", 0.7317, 0.7166, 0.4842], ["O", 0.7921, 0.9789, 0.5279], ["O", 0.8243, 0.9047, 0.7238], ["La", 0.5336, 0.3605, 0.9081], ["O", 0.8882, 0.7305, 0.8102], ["La", 0.3875, 0.203, 0.8346], ["La", 0.8192, 0.5226, 0.6229], ["O", 0.2836, 0.0337, 0.5202], ["O", 0.7735, 0.9623, 0.9606], ["O", 0.3098, 0.7391, 0.4326], ["O", 0.8928, 0.3351, 0.5971], ["O", 0.5369, 0.9422, 0.6689], ["Ba", 0.902, 0.3315, 0.916], ["La", 0.0105, 0.0135, 0.926], ["O", 0.0802, 0.3721, 0.6969], ["O", 0.6075, 0.7407, 0.824], ["La", 0.4965, 0.9091, 0.8158], ["Ba", 0.2598, 0.3338, 0.7489], ["La", 0.7809, 0.7456, 0.9507], ["O", 0.201, 0.2186, 0.4318], ["O", 0.5978, 0.179, 0.5655], ["O", 0.4508, 0.3298, 0.7915], ["La", 0.0821, 0.3521, 0.5732], ["O", 0.794, 0.0693, 0.6139], ["O", 0.7732, 0.4003, 0.6769], ["La", 0.1214, 0.0393, 0.559], ["O", 0.0065, 0.4895, 0.8797], ["O", 0.7699, 0.2926, 0.4307], ["Ba", 0.0747, 0.679, 0.7715], ["La", 0.8128, 0.8801, 0.587], ["O", 0.2303, 0.0419, 0.956], ["O", 0.236, 0.433, 0.6071], ["O", 0.4974, 0.2466, 0.6452], ["O", 0.4827, 0.9531, 0.7572], ["O", 0.1232, 0.9036, 0.8879], ["O", 0.1298, 0.6217, 0.4001], ["O", 0.6986, 0.2654, 0.8918], ["Ba", 0.4133, 0.526, 0.8191], ["O", 0.1993, 0.494, 0.7968], ["O", 0.7838, 0.345, 0.5072], ["O", 0.9858, 0.7982, 0.9595], ["O", 0.4807, 0.9432, 0.4314], ["La", 0.1238, 0.0152, 0.8283], ["O", 0.3236, 0.3621, 0.872], ["Ba", 0.9362, 0.1961, 0.6545], ["O", 0.5326, 0.9061, 0.8902], ["La", 0.903, 0.4047, 0.7277], ["La", 0.811, 0.8853, 0.8397], ["O", 0.7459, 0.5273, 0.9552], ["O", 0.4758, 0.1832, 0.48], ["La", 0.6511, 0.0656, 0.9021], ["La", 0.5495, 0.7024, 0.8885], ["O", 0.011, 0.5883, 0.6319], ["O", 0.5387, 0.5244, 0.4322], ["O", 0.6484, 0.0347, 0.8326], ["La", 0.5949, 0.3474, 0.4784], ["O", 0.5838, 0.5373, 0.6204], ["La", 0.3275, 0.076, 0.464], ["O", 0.6008, 0.8824, 0.5895], ["O", 0.0379, 0.2072, 0.9636], ["O", 0.9943, 0.0212, 0.4411], ["O", 0.6303, 0.1149, 0.4036], ["O", 0.1341, 0.9088, 0.773], ["O", 0.5663, 0.7286, 0.9596], ["O", 0.7719, 0.7405, 0.8927], ["O", 0.0034, 0.7152, 0.4952], ["O", 0.7767, 0.7387, 0.6358], ["O", 0.5863, 0.6307, 0.6991], ["Ba", 0.1816, 0.5733, 0.4717], ["O", 0.1302, 0.6313, 0.9847], ["Ba", 0.6032, 0.6573, 0.55], ["La", 0.5259, 0.7333, 0.4543], ["O", 0.9185, 0.3923, 0.8009], ["Ba", 0.6427, 0.0438, 0.7216], ["Ba", 0.5429, 0.9933, 0.5258], ["O", 0.1351, 0.1738, 0.6047], ["La", 0.5824, 0.7515, 0.6494], ["O", 0.909, 0.6088, 0.7279], ["Ba", 0.7272, 0.7171, 0.7499], ["Ba", 0.7831, 0.2071, 0.8084], ["La", 0.3331, 0.9296, 0.9028], ["Ba", 0.2839, 0.9042, 0.7182], ["O", 0.3516, 0.422, 0.6908], ["O", 0.8822, 0.3673, 0.9888], ["O", 0.8417, 0.618, 0.561], ["La", 0.9768, 0.028, 0.7426], ["O", 0.2363, 0.4543, 0.9519], ["O", 0.348, 0.7283, 0.8859], ["La", 0.2497, 0.2556, 0.9254], ["O", 0.3278, 0.9992, 0.8429], ["La", 0.1841, 0.5268, 0.6667], ["La", 0.8771, 0.8599, 0.4824], ["La", 0.8696, 0.5458, 0.5029], ["Ba", 0.9659, 0.7696, 0.6771], ["Ba", 0.0727, 0.671, 0.5689], ["O", 0.3661, 0.3804, 0.4058], ["O", 0.1012, 0.1859, 0.8894], ["Ba", 0.2667, 0.2213, 0.6583], ["O", 0.0189, 0.8784, 0.5809], ["O", 0.0098, 0.1851, 0.5331], ["La", 0.0974, 0.3714, 0.8343], ["O", 0.5287, 0.4678, 0.5209], ["O", 0.1979, 0.2015, 0.8078], ["O", 0.8463, 0.1919, 0.7371], ["O", 0.0602, 0.4717, 0.5202], ["O", 0.474, 0.7775, 0.5068], ["Ba", 0.9739, 0.2521, 0.4653], ["La", 0.5877, 0.0778, 0.6223], ["Ba", 0.8097, 0.5558, 0.8438], ["O", 0.9243, 0.0349, 0.8073], ["O", 0.3772, 0.874, 0.9798], ["O", 0.5756, 0.5077, 0.8699], ["Ba", 0.1426, 0.6505, 0.9071]]}, "definitions": "The barrier for holes is the channel's valence edge less the insulator's, and that for electrons is the insulator's conduction edge less the channel's. By our own rule, the glass's valence edge passes over one filled level for every 20 anions, which in oxides usually puts it 0.2 to 0.7 eV under the highest, and with nitrogen can put it further. Its conduction edge passes over up to as many empty levels that are spread over fewer than ten atoms.", "run_times": ["r²SCAN and HSE06 on the channel's crystal in our DFT code (8 atoms): 44 s on 16 vCPUs (Intel Xeon).", "melt, quench and vibrations of the glass with PET-MAD, 6 runs (92 atoms): 1,150 to 1,596 s each on 4 vCPUs (AMD EPYC).", "r²SCAN relaxation of the glass in our DFT code, 6 runs (92 atoms): 134 to 683 s each on 16 vCPUs (AMD EPYC, Intel Xeon).", "levels of the glass in our DFT code, once with HSE06 and twice with dielectric-dependent PBE0, 6 runs (92 atoms): 277 to 799 s each on 16 vCPUs (AMD EPYC, Intel Xeon).", "melt and quench of the insulator on the channel with PET-MAD, 10 runs (212 atoms): 581 to 972 s each on 16 vCPUs (AMD EPYC, Intel Xeon).", "r²SCAN relaxation of the stack in our DFT code, 10 runs (212 atoms): 430 to 1,170 s each on 16 vCPUs (AMD EPYC, Intel Xeon)."]}